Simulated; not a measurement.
{"formula": "Ca2PuO4", "space_group": "Pbam", "property": "magnetic ground state among collinear orders", "method": {"name": "r²SCAN+U (U = 1 eV on Pu)", "program": "dft", "known_error": "Our tests don't give its error for the magnetic order of a compound of Np or Pu, and it can choose the wrong order, or give one to a crystal that really has none."}, "notes": ["The moments are spins alone, and a site's is that within a sphere whose radius is about 0.4 of its atom's shortest bond.", "A label such as O2 counts that element's sites, in the structure's order.", "The values with spin–orbit coupling rest on a further run, with no atom moved and the spins started along c. All the others leave it out. A small change in an actinide's spin doesn't show that the coupling matters little.", "The moments on plutonium are the spins alone, without the orbital moment, which opposes the spin and is usually as large or larger. The real moments on plutonium, and their order, may be quite different, or they may vanish."], "caution": "Some of these results are doubtful; see the notes after them.", "values": {"magnetic_order": "antiferromagnetic", "kind_of_order_is_decided_in_this_method": true, "net_moment_μB_per_formula_unit": 0.0, "site_moments_μB": {"Pu": [3.52, -3.52], "O2": [0.04, -0.04]}, "with_spin_orbit": {"sizes_of_spin_moments_μB": {"Pu": 3.35}}, "without_it_on_the_same_k_points": {"sizes_of_spin_moments_μB": {"Pu": 3.52}}, "list_of_orders": [{"order": "the ground state's order (spins opposed in all of the Pu–Pu pairs at 3.50 Å, half at 5.74 Å and all at 5.80 Å)", "energy_meV_per_magnetic_atom": -8.1}, {"order": "spins opposed in all of the Pu–Pu pairs at 3.50 Å, all at 5.74 Å and none at 5.80 Å", "energy_meV_per_magnetic_atom": -7.9}, {"order": "spins opposed in all of the Pu–Pu pairs at 3.50 Å, none at 5.74 Å and none at 5.80 Å", "energy_meV_per_magnetic_atom": -7.9}, {"order": "spins opposed in all of the Pu–Pu pairs at 3.50 Å, half at 5.74 Å and none at 5.80 Å", "energy_meV_per_magnetic_atom": -7.9}, {"order": "parallel spins", "energy_meV_per_magnetic_atom": 0}]}, "structure": {"cell": {"a": 5.804, "b": 9.904, "c": 3.49}, "sites": [["Ca", "4g", 0.0612, 0.3213, 0], ["Pu", "2b", 0, 0, 0.5], ["O", "4g", 0.2399, 0.0413, 0], ["O", "4h", 0.1518, 0.798, 0.5]], "relaxed_in": "r²SCAN+U (U = 1 eV on Pu)", "starting_structure": "a calculated one from the Alexandria database"}, "ground_state": {"method": "r²SCAN+U", "program": "dft", "energy_above_hull_meV_per_atom": 40}, "notes_on_the_results": {"notes": ["By their coarse meshes of k-points, the list's energies can be several meV off.", "Spins are opposed in all of the Pu–Pu pairs at 3.49 Å. The spins form (101) layers 1.5 Å apart, two up and two down.", "This is the lowest state found from eight collinear starts. The list's distances and energies, per Pu, are from rougher runs with fewer k-points, on the structure relaxed from parallel spins. With the two compared states relaxed and with the full k-points, this state lies 8.5 meV per Pu below parallel spins. The list leaves out further states, from +0.8 up.", "The electrons with a U may settle in several states, and this is the lowest that a search found in this cell."]}}